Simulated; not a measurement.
{"material": "amorphous Ge₁₃Se₆₅Te₂₂", "family": "infrared chalcogenide glasses", "design": {"base": "Se", "second": "Ge", "second_percent": 13, "third": "Te", "third_percent": 22, "fourth": null, "fourth_percent": 0}, "nominal_atomic_percent": {"Ge": 13.0, "Se": 65.0, "Te": 22.0}, "method": "One cell of this glass, which learned potentials quenched from the melt and DFT then relaxed. One cell's values scatter about the glass's. The melts were cooled under a load, which was chosen to bring six trial glasses near their measured densities. So fast a quench leaves more disorder than a real glass has, and the composition may really crystallise or unmix. VASP then calculated the cells in r²SCAN+rVV10 at one k-point, without spin. A cell counts as relaxed if no force is over 0.15 eV/Å. A learned potential proposes how the ions follow a strain or a field, and directions in which it slides are pinned. That can leave one cell's modulus a fifth too high. The moduli are Voigt's averages, an upper bound. Neighbours are counted within 0.4 Å of the sum of their covalent radii but not across four-membered rings, and their means are over the atoms. The mean bond length averages each kind of bond's median. The formation energy is from the elements' crystals and molecules, whose runs had their own cutoff and k-meshes, with no correction. The electrons' responses are plain r²SCAN's. The spectrum is of independent electrons on a finer mesh, with the empty bands raised by HSE06's shift. Tauc's line is fitted where α is 100,000 to 400,000 per cm. The index is at 1550 nm, from that spectrum alone. The index leaves out the defects' absorption, below the Tauc gap or under 0.25 eV in r²SCAN. A nearly gapless cell's index can be a fifth from the others'.", "check_against_measurements": {"summary": "Against measurements on chalcogenide films and glasses, this method's mean error, and its root-mean-square error in a change, were: density 3% low and 4% (32 cases, and 1 with no value); Young's modulus 14% low and 20% (32 cases); index 7% high and 11% (18 cases); dielectric constant κ 4% high and 24% (8 cases, and 2 with no value); Tauc gap 22% low and 29% (27 cases). Over amorphous materials of all sorts, they were 1% high and 2% for 50 bond lengths, and 1% high and 13% for 53 coordination numbers. Between like materials the Tauc gap did no better than predicting no change. There were too few cases to judge dielectric constant κ. No formation energy or thermal conductivity was compared.", "properties": {"density": {"bar": "met", "least_change_taken_as_resolved": "10%"}, "Young's modulus": {"bar": "missed, with an error in a change of 20%, against a bar of 13% and 44% for predicting no change", "least_change_taken_as_resolved": "22%"}, "refractive index": {"bar": "missed, with an error in a change of 11%, against a bar of 3.5% and 22% for predicting no change", "least_change_taken_as_resolved": "13%"}, "mean bond length": {"bar": "missed, with an error in a change of 2.7% among films, against a bar of 2% and 22% for predicting no change", "least_change_taken_as_resolved": "4%"}, "mean coordination number": {"bar": "missed, with an error in a change of 13% (15% among films), against a bar of 10% and 69% for predicting no change", "least_change_taken_as_resolved": "17%"}}, "failed": {"Tauc gap, between like materials": "an error in a change of 29%, against a bar of 9% and 24% for predicting no change"}}, "atoms_in_the_cell": {"Ge": 13, "Se": 65, "Te": 22}, "density_g_per_cm3": 4.52, "youngs_modulus_gpa": 13.749, "mean_coordination": 2.32, "mean_bond_length_angstrom": 2.473, "formation_energy_ev_per_atom": -0.012, "refractive_index": 2.973, "tauc_gap_ev": 1.277, "bulk_modulus_gpa": 11.729, "shear_modulus_gpa": 5.269, "hse06_gap_between_levels_at_gamma_ev": 0.629, "failures": ["It gave no response to a field. The electrons didn't reach self-consistency."], "structure_from_the_learned_potential": {"cubic_cell_side_angstrom": 14.81, "positions_angstrom": {"Ge": [[11.161, 3.445, 8.034], [3.356, 14.447, 6.694], [5.907, 5.343, 10.309], [9.496, 11.677, 13.812], [13.925, 5.887, 11.723], [5.86, 12.953, 5.69], [8.437, 14.474, 11.361], [12.905, 14.071, 1.872], [4.567, 7.83, 8.176], [9.828, 3.205, 5.23], [13.51, 12.446, 8.744], [7.819, 3.243, 12.283], [14.408, 4.341, 14.398]], "Se": [[0.904, 6.014, 13.297], [12.472, 4.41, 12.935], [12.106, 3.053, 5.888], [6.104, 6.024, 8.044], [14.114, 9.061, 4.334], [2.546, 5.374, 1.538], [3.673, 3.803, 4.742], [10.126, 12.928, 11.889], [5.591, 0.457, 6.363], [2.551, 9.084, 12.353], [10.017, 9.557, 5.2], [8.853, 3.386, 7.426], [5.196, 9.813, 9.379], [14.436, 13.574, 10.664], [3.539, 12.342, 5.668], [9.384, 1.52, 12.573], [0.192, 1.41, 8.786], [3.041, 14.086, 9.065], [6.165, 14.015, 11.678], [0.377, 11.491, 7.379], [12.131, 8.709, 9.655], [11.272, 10.092, 13.757], [3.254, 3.35, 2.47], [6.861, 13.122, 3.573], [11.617, 5.737, 8.588], [9.956, 11.872, 5.279], [4.395, 3.986, 13.512], [4.156, 8.566, 1.92], [9.687, 7.064, 0.813], [9.307, 5.194, 4.063], [13.259, 8.139, 11.745], [6.97, 11.497, 7.106], [4.207, 8.542, 5.94], [6.009, 14.465, 9.265], [2.222, 11.445, 12.33], [12.263, 0.474, 3.805], [0.609, 2.212, 14.459], [13.709, 5.14, 1.682], [8.956, 1.241, 4.182], [11.607, 1.837, 9.623], [1.337, 6.521, 6.145], [7.154, 6.603, 11.951], [6.669, 7.288, 3.439], [1.579, 2.235, 12.313], [2.499, 1.546, 9.31], [11.408, 7.963, 2.219], [0.434, 14.318, 2.263], [9.265, 12.92, 1.034], [9.891, 9.072, 7.583], [12.356, 13.955, 7.358], [6.38, 2.927, 14.16], [6.61, 3.092, 10.262], [0.182, 6.937, 4.102], [11.844, 11.034, 9.895], [7.646, 10.314, 13.62], [12.293, 2.605, 2.596], [1.546, 0.691, 5.597], [3.62, 5.426, 10.943], [12.252, 0.158, 14.59], [14.479, 4.705, 9.732], [8.412, 14.795, 9.041], [9.079, 5.238, 12.159], [12.118, 11.852, 2.142], [1.338, 13.626, 0.169], [2.672, 6.678, 9.091]], "Te": [[5.344, 12.043, 14.807], [4.49, 6.273, 0.142], [8.22, 4.279, 1.921], [6.81, 2.32, 3.335], [5.029, 9.145, 11.821], [13.412, 7.569, 0.79], [5.669, 10.911, 2.718], [12.456, 12.484, 5.191], [1.253, 9.461, 8.687], [1.999, 9.736, 1.124], [7.742, 8.631, 1.508], [7.251, 14.135, 0.055], [10.715, 2.076, 0.695], [14.539, 11.23, 11.696], [1.501, 3.279, 5.925], [9.33, 6.603, 7.648], [1.131, 10.701, 3.516], [13.351, 11.345, 14.55], [3.734, 14.385, 0.539], [14.326, 7.508, 7.763], [14.025, 2.397, 10.992], [6.648, 9.24, 5.362]]}}, "structure_relaxed_by_dft": {"cubic_cell_side_angstrom": 14.833, "positions_angstrom": {"Ge": [[11.154, 3.3, 8.04], [3.467, 14.641, 6.673], [5.889, 5.392, 10.319], [9.522, 11.72, 13.76], [13.983, 5.889, 11.794], [5.957, 13.133, 5.602], [8.494, 14.558, 11.347], [12.906, 14.052, 1.775], [4.46, 7.875, 8.225], [9.828, 3.234, 5.179], [13.593, 12.43, 8.596], [7.807, 3.26, 12.348], [14.41, 4.318, 14.479]], "Se": [[0.961, 5.899, 13.351], [12.488, 4.451, 13.001], [12.117, 3.133, 5.869], [6.069, 6.146, 8.059], [14.137, 9.221, 4.393], [2.603, 5.501, 1.514], [3.707, 4.032, 4.811], [10.172, 12.988, 11.852], [5.728, 0.598, 6.367], [2.436, 9.11, 12.479], [10.274, 9.148, 5.527], [8.835, 3.326, 7.381], [5.012, 9.858, 9.456], [14.473, 13.58, 10.547], [3.628, 12.596, 5.496], [9.457, 1.594, 12.556], [0.153, 1.417, 8.819], [3.145, 14.233, 9.048], [6.215, 14.093, 11.611], [0.529, 11.518, 7.327], [12.004, 8.638, 9.731], [11.211, 10.043, 13.737], [3.276, 3.511, 2.552], [7.099, 13.155, 3.555], [11.547, 5.509, 8.905], [10.067, 11.418, 5.109], [4.395, 3.931, 13.557], [4.253, 8.716, 1.963], [9.758, 7.127, 0.836], [9.327, 5.224, 3.983], [13.395, 8.151, 11.761], [6.906, 11.547, 7.065], [4.055, 8.718, 6.021], [6.108, 14.569, 9.178], [2.113, 11.47, 12.469], [12.273, 0.442, 3.713], [0.559, 2.167, 14.537], [13.766, 5.152, 1.742], [8.968, 1.261, 4.122], [11.686, 1.571, 9.473], [1.221, 6.588, 6.112], [7.014, 6.66, 12.055], [6.464, 7.35, 3.294], [1.53, 2.184, 12.383], [2.486, 1.623, 9.346], [11.481, 8.065, 2.251], [0.424, 14.209, 2.277], [9.352, 12.95, 0.98], [9.842, 8.922, 7.894], [12.358, 13.859, 7.204], [6.354, 2.784, 14.187], [6.671, 3.161, 10.277], [0.058, 7.045, 4.084], [11.983, 11.012, 9.822], [7.581, 10.476, 13.508], [12.375, 2.567, 2.572], [1.647, 0.879, 5.64], [3.573, 5.31, 10.866], [12.282, 0.168, 14.541], [14.489, 4.632, 9.815], [8.542, 0.056, 9.022], [8.958, 5.326, 12.402], [12.176, 11.818, 2.061], [1.466, 13.155, 0.419], [2.584, 6.685, 9.142]], "Te": [[5.47, 12.147, 14.733], [4.581, 6.171, 0.02], [8.243, 4.259, 1.856], [6.824, 2.403, 3.341], [4.893, 9.118, 11.876], [13.482, 7.585, 0.841], [5.628, 11.123, 2.697], [12.448, 12.367, 5.08], [1.142, 9.427, 8.699], [1.988, 9.808, 1.314], [7.743, 8.58, 1.485], [7.361, 14.216, 0.016], [10.733, 2.068, 0.691], [14.488, 11.24, 11.625], [1.534, 3.474, 5.992], [9.331, 6.39, 7.843], [1.35, 10.647, 3.843], [13.279, 11.338, 14.436], [3.687, 14.407, 0.544], [14.251, 7.491, 7.771], [14.028, 2.349, 11.052], [6.467, 9.443, 5.433]]}}, "run_times": ["melt and quench on a learned NEP in LAMMPS, and an anneal on PET-MAD-S 1.6, 6 runs (100 atoms): 924 to 1,120 s each on 4 vCPUs (AMD EPYC).", "r²SCAN+rVV10 relaxation in VASP, 6 runs (100 atoms): 1,158 to 1,970 s each on 16 vCPUs (AMD EPYC, Intel Xeon).", "r²SCAN response to a field in VASP, 2 runs (100 atoms): 1,571 to 3,155 s each on 16 vCPUs (AMD EPYC, Intel Xeon).", "r²SCAN+rVV10 force constants in VASP, 2 runs (100 atoms): 659 to 856 s each on 16 vCPUs (AMD EPYC, Intel Xeon).", "r²SCAN+rVV10 elastic constants in VASP, 6 runs (100 atoms): 846 to 2,151 s each on 16 vCPUs (AMD EPYC, Intel Xeon).", "HSE06 levels in VASP, 4 runs (100 atoms): 193 to 366 s each on 16 vCPUs (AMD EPYC, Intel Xeon).", "r²SCAN optical spectrum in VASP, 4 runs (100 atoms): 591 to 999 s each on 16 vCPUs (AMD EPYC, Intel Xeon).", "r²SCAN response to a field in VASP, with no result, 2 runs: 9,592 to 11,521 s each on 16 vCPUs (AMD EPYC)."]}